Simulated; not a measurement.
{"formula": "Ru2Ga13", "space_group": "P-1", "property": "orbital make-up of the electronic states", "method": {"name": "r²SCAN, with Löwdin's projections of the states", "program": "our DFT code", "known_error": "In our tests on 61 crystals, our DFT code and VASP agreed within 0.05 eV on a centre and 1 point on a share nine times in ten, but another choice of orbitals often changes a share by 10 to 60% of itself, and typically moves a centre by 0.1 eV, or by 0.3 for an early metal's d and 0.7 for a metal's p."}, "notes": ["Our DFT code projects the states on free atoms' orbitals, made orthogonal by Löwdin's method, and our own script averages over energy, so counts and shares are approximate.", "A shell's centre is the mean energy of the middle 80% of its filled states, over all its element's atoms, and its marks are the means around their 10% and 90% points. Its count includes its share of the bonds, so a formally empty shell has one too.", "Energies are from the Fermi level, and states are counted down to −12 eV, or −17 for Ga 4s and Ga 4p. A shell may have gaps between its marks, so its centre is a mean and needn't be a level. Weight in a distant band can pull a mark far out, and the centre too.", "Densities of states are of both spins, and are converged to about 5%, except beside narrow peaks and in dips. Those at the Fermi level are averaged over about 0.1 eV, so beside a steep edge they take in its tail.", "The rest of the states lies in shells that aren't named, such as most elements' outer s, or in no orbital, as between the atoms. Most metals' empty p shells aren't projected on, so their neighbours' counts and shares take in part of that weight."], "values": {"filled_shells": {"Ru 4d": {"electrons_per_atom": 7.5, "centre_eV": -2.73, "lower_mark_eV": -5.1, "upper_mark_eV": -1.2}, "Ga 4s": {"electrons_per_atom": 1.0, "centre_eV": -6.47, "lower_mark_eV": -10.6, "upper_mark_eV": -2.1}, "Ga 4p": {"electrons_per_atom": 1.9, "centre_eV": -4.35, "lower_mark_eV": -9.5, "upper_mark_eV": -1.0}}, "states_at_the_fermi_level_per_eV_per_atom": 0.25, "mean_states_per_eV_per_atom_in_ranges_from_the_fermi_level": {"−1.5 to 0 eV": 0.34, "−0.3 to 0 eV": 0.25, "0 to 0.3 eV": 0.31, "0 to 1.5 eV": 0.35}, "shares_at_the_fermi_level_percent": {"Ga 4p": 54, "Ru 4d": 22, "Ga 4s": 21, "the rest": 3}, "states_at_the_fermi_level_per_eV_per_atom_of_its_element": {"Ru 4d": 0.41, "Ga 4s": 0.059, "Ga 4p": 0.16}}, "structure": {"cell": {"a": 5.13, "b": 6.977, "c": 7.194, "alpha": 103.81, "beta": 91.34, "gamma": 90.54}, "sites": [["Ru", "2i", 0.2636, 0.9062, 0.7161], ["Ga", "1a", 0, 0, 0], ["Ga", "2i", 0.01, 0.8218, 0.3738], ["Ga", "2i", 0.225, 0.5293, 0.1159], ["Ga", "2i", 0.2309, 0.2471, 0.3045], ["Ga", "2i", 0.24, 0.5437, 0.7238], ["Ga", "2i", 0.4953, 0.2023, 0.608], ["Ga", "2i", 0.5049, 0.8153, 0.0204]], "relaxed_in": "r²SCAN", "starting_structure": "a calculated one from the Alexandria database"}, "ground_state": {"method": "r²SCAN", "program": "our DFT code", "energy_above_hull_meV_per_atom": 85, "magnetic_order": "none"}, "notes_on_the_results": {"notes": ["Within 1.5 eV of the Fermi level the density of states, per eV and atom and averaged over about 0.1 eV, is highest (0.55) at the lower end of that range. Within 1.5 eV of the Fermi level it is lowest (0.22) at −0.40 eV."]}, "run_times": {"this_property": ["Our DFT code, r²SCAN single point with density of states (15 atoms, 210 k-points, 1,300-point k-mesh for the density of states): 81 s on 16 vCPUs (AMD EPYC)."]}}